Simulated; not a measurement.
{"formula": "CaIr0.5Pt0.5O3", "space_group": "Cmcm", "property": "random alloy", "of": {"alloy": "CaIr1-xPtxO3", "x": 0.5}, "method": {"name": "r²SCAN on a special quasirandom cell of 80 atoms, at 0 K and without the entropy of mixing; the gap is HSE06's without spin–orbit coupling, from that cell's highest filled level to its lowest empty one", "program": "The DFT code, and icet 4.0 for the arrangement", "known_error": "In our one test on a magnet of a 4d or 5d metal HSE06's gap was about 2 eV wider than the measured one, and in 44 magnetic insulators of 3d metals it missed by 0.7 eV on average."}, "notes": ["The gap is that of one small arrangement, whose outermost levels may lie on a few atoms, so it can differ in a larger cell.", "Without a U, r²SCAN's gap in a compound with moments on an open d shell can be several times too narrow, or missing.", "HSE06 can hold up the moments of an open d shell, and open a false gap in a compound that is really a metal, or make a real gap far too wide.", "r²SCAN can choose the wrong magnetic order for an end member, or give one to a crystal that really has none.", "Spin–orbit coupling is left out, though it is strong on Ir, and can change or remove the moments, and with them the order and any gap.", "The distances are means over each shared site's 6 nearest atoms.", "The formation energy is relative to fcc Ca, fcc Ir, fcc Pt and O₂ molecules."], "caution": "Some of these results are doubtful; see the notes after them.", "structure": {"cell": {"a": 3.162, "b": 9.848, "c": 7.3}, "sites": [["Ca", "4c", 0, 0.2484, 0.25], [{"Ir": 0.5, "Pt": 0.5}, "4a", 0, 0, 0], ["O", "4c", 0, 0.9193, 0.25], ["O", "8f", 0, 0.373, 0.5481]], "relaxed_in": "r²SCAN", "starting_structure": "one between the relaxed CaIrO3 and CaPtO3, both begun in the structure of CaIrO3, which is a measured one from the Crystallography Open Database"}, "values": {"band_gap_eV": 1.74, "mixing_energy_meV_per_atom": -2.4, "interaction_parameter_eV_per_shared_site": -0.048, "formation_energy_eV_per_atom": -1.849, "net_spin_moment_μB_per_atom": 0.0, "mean_sizes_of_spin_moments_in_atomic_spheres_μB": {"Ir": 0.42}, "density_g_per_cm3": 8.23, "volume_Å3_per_atom": 11.36, "volume_above_vegards_law_percent": 0.0, "mean_nearest_neighbour_distances_Å": {"Ir–O": 2.02, "Pt–O": 2.04}}, "ground_state": {"method": "r²SCAN", "program": "dft", "energy_above_hull_meV_per_atom": 4}, "notes_on_the_results": {"notes": ["Those differ slightly, which adds to the error of any difference between the runs, and can by itself fail a check.", "Among measured and predicted phases the hull is of Ca5Ir3O12 (P-62m) and CaPt3O6 (Cmmm), and lies 6 meV per atom below the end members in this structure, from which the mixing energy is taken.", "The cell's spins were started in the antiferromagnetic order that was found for CaIrO3. No other start was tried, so a lower state may exist, and a real alloy's spins may be disordered. The mixing energy is taken from each end member's own lowest state, which for CaPtO3 has no moments.", "Of its spins, 2 of the 8 on Ir ended reversed.", "The structure is the supercell's average, in CaIrO3's symmetry, and the atoms lie up to 0.05 Å from its sites. A learned potential took the relaxation's first steps, and DFT finished it.", "Another structure of this formula, one from the Materials Project in space group C2/m, lies 1 meV per atom above the crystal, which counts as a tie, and has nearly the same volume."]}, "run_times": {"this_property": ["r²SCAN single point, 19 runs: from 6 s (10 atoms, 288 k-points, light settings) to 84 s (20 atoms, 160 k-points, spin-polarised, light settings) on 4 vCPUs, summing to 10 min.", "r²SCAN relaxation, 3 runs (10 atoms, spin-polarised): from 28 s (400 k-points, 6 steps) to 51 s (864 k-points, 4 steps) on 4 vCPUs, summing to 1.9 min.", "r²SCAN relaxation, 2 runs (20 atoms, spin-polarised): 4 s (432 k-points, 4 steps) and 4 s (192 k-points, 5 steps) on one H100 GPU.", "r²SCAN single point with band energies (20 atoms, 432 k-points, bands at 188 k-points, spin-polarised): 69 s on 16 vCPUs (Intel Xeon Platinum 8488C).", "r²SCAN single point with band energies, 2 runs (20 atoms, 432 k-points, spin-polarised): 83 s (bands at 10 k-points) and 1.7 min (bands at 14 k-points) on 4 vCPUs (Intel Xeon 6975P-C).", "r²SCAN single point with density of states (20 atoms, 108 k-points, 864-point k-mesh for the density of states, spin-polarised): 2.7 min on 4 vCPUs (Intel Xeon 6975P-C).", "r²SCAN+SOC single point with density of states (20 atoms, 108 k-points, 864-point k-mesh for the density of states): 4.7 min on 16 vCPUs (AMD EPYC).", "r²SCAN+SOC single point with band energies (20 atoms, 108 k-points, bands at 12 k-points): 19 min on 4 vCPUs (AMD EPYC 7R43).", "The learned potential PET-MAD, first guess at the structure, which DFT may not use (10 atoms): 11 s on 4 vCPUs (AMD EPYC).", "r²SCAN single point, 2 runs (10 atoms): 10 s (96 k-points, spin-polarised) and 12 s (400 k-points) on 4 vCPUs.", "r²SCAN single point (80 atoms, 120 k-points, spin-polarised): 7.4 min on 16 vCPUs (AMD EPYC).", "r²SCAN relaxation (10 atoms, 96 k-points, 6 steps): 14 s on 4 vCPUs (AMD EPYC).", "r²SCAN single point with band energies, 2 runs (10 atoms, 96 k-points): 8 s (bands at 31 k-points) and 10 s (bands at 101 k-points) on 4 vCPUs.", "r²SCAN single point with band energies, 2 runs (80 atoms, 120 k-points, spin-polarised): 14 min (bands at 84 k-points) and 16 min (bands at 109 k-points) on 16 vCPUs (AMD EPYC).", "The learned potential PET-OMat, relaxations of the shaken end members, with the choice of their supercell (80 atoms): 43 s on 4 vCPUs (AMD EPYC).", "icet and the learned potential PET-OMat, search for a special quasirandom structure, and its relaxation to start DFT from (80 atoms): 40 s on 4 vCPUs (AMD EPYC).", "r²SCAN relaxation (80 atoms, 64 k-points, spin-polarised, 6 steps): 2.0 h on 16 vCPUs (AMD EPYC).", "HSE06 single point with band energies (80 atoms, 6 k-points, bands at 3 k-points, spin-polarised): 4.3 min on 32 vCPUs (AMD EPYC).", "Together these used 48 vCPU-hours and 8 s of an H100.", "Of these, the runs added for a random alloy's supercell (methods run: r²SCAN, a learned potential, HSE06) used 45 vCPU-hours and 8 s of an H100.", "A calculation may also rest on runs that weren't added for it.", "Its runs, timed or not, include those on its pure end members."]}}